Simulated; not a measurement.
{"formula": "NdScO3", "space_group": "Pnma", "property": "Seebeck coefficient against doping and temperature", "of": {"carriers": "holes"}, "method": {"name": "Boltzmann equation at a constant relaxation time, on HSE06's bands without spin–orbit coupling, as our own script fitted them to its levels and r²SCAN's", "program": "Our DFT code and BoltzTraP2 26.3.1", "known_error": "In our only tests with gaps over 1 eV in r²SCAN, on three oxides and TiCoSb, whose gaps reach 2.2 eV, it fell short of all 14 measured coefficients, typically by a third. Those tests were with spin–orbit coupling."}, "notes": ["BoltzTraP2 interpolated the bands from 154 k-points that symmetry leaves distinct, and misses further points near the edges by about 2 meV.", "Each mass is that of one parabolic band with as many holes and the same conductivity or Seebeck coefficient.", "The values without an axis are for grains of all orientations side by side.", "While one sign of carrier conducts, the coefficient depends on how the relaxation time changes with energy, and not on its length. The second set of values has scattering in proportion to the density of states, which in doped crystals missed measurements by more, nearly always falling short, and sometimes had the wrong sign.", "Doping only moves the Fermi level in the static crystal's bands, which is crude at 10²¹ per cm³. Phonon drag and polarons are left out, and whether the crystal can be so doped or so heated isn't calculated.", "The remaining notes are on the crystal's structure and ground state.", "Nd is calculated as trivalent, with its 4f electrons held in the core, so their moment and levels are left out. Its PAW file is pslibrary's, regenerated with an added f projector that was set by agreement with VASP.", "The gap in r²SCAN is usually too narrow, but the 4f levels that are left out, above all Pr's and Tb's, can really lie inside a wide gap, and make the real one narrower still."], "caution": "Some of these results are doubtful; see the notes after them.", "structure": {"cell": {"a": 5.8, "b": 8.019, "c": 5.578}, "sites": [["Nd", "4c", 0.0565, 0.25, 0.4844], ["Sc", "4a", 0, 0, 0], ["O", "4c", 0.4603, 0.25, 0.6081], ["O", "8d", 0.2001, 0.5571, 0.699]], "relaxed_in": "r²SCAN", "starting_structure": "a measured one from the Crystallography Open Database"}, "values": {"net_doping_per_cm3": [1e+18, 1e+19, 1e+20, 1e+21], "seebeck_coefficient_microvolt_per_K": {"300 K": [676, 478, 291, 136], "600 K": [792, 594, 397, 209], "900 K": [843, 645, 447, 252]}, "seebeck_coefficient_with_scattering_by_density_of_states_microvolt_per_K": {"300 K": [542, 345, 162, 52], "600 K": [685, 487, 292, 119], "900 K": [760, 562, 364, 176]}, "seebeck_coefficient_by_axis_microvolt_per_K": {"a": {"300 K": [706, 508, 313, 141], "600 K": [806, 607, 410, 219], "900 K": [850, 652, 454, 258]}, "b": {"300 K": [640, 443, 258, 119], "600 K": [770, 572, 375, 192], "900 K": [828, 630, 432, 239]}, "c": {"300 K": [722, 524, 332, 154], "600 K": [809, 610, 412, 218], "900 K": [854, 656, 457, 261]}}, "conductivity_over_relaxation_time_1e18_per_ohm_m_s": {"300 K": [0.014, 0.13, 1.3, 10], "600 K": [0.0086, 0.086, 0.85, 7.6], "900 K": [0.006, 0.06, 0.6, 5.6]}, "conductivity_over_relaxation_time_by_axis_1e18_per_ohm_m_s": {"a": {"300 K": [0.012, 0.12, 1.2, 11], "600 K": [0.0089, 0.089, 0.89, 8.2], "900 K": [0.0066, 0.066, 0.66, 6.2]}, "b": {"300 K": [0.021, 0.2, 1.8, 12], "600 K": [0.01, 0.1, 1.0, 8.5], "900 K": [0.0066, 0.066, 0.65, 6.0]}, "c": {"300 K": [0.0081, 0.081, 0.81, 8.2], "600 K": [0.0065, 0.065, 0.65, 6.1], "900 K": [0.0049, 0.049, 0.48, 4.6]}}, "fermi_level_below_the_valence_band_top_eV": {"300 K": [-0.13, -0.07, -0.01, 0.07], "600 K": [-0.34, -0.22, -0.1, 0.03], "900 K": [-0.59, -0.41, -0.23, -0.04]}, "conductivity_mass_in_electron_masses": {"300 K": [2.1, 2.1, 2.2, 2.7], "600 K": [3.3, 3.3, 3.3, 3.7], "900 K": [4.7, 4.7, 4.7, 5.0]}, "seebeck_mass_in_electron_masses": {"300 K": [4.1, 4.1, 4.4, 5.3], "600 K": [5.1, 5.1, 5.1, 5.2], "900 K": [5.0, 5.0, 5.0, 5.0]}, "highest_power_factor_over_relaxation_time_1e10_W_per_m_K2_s": {"300 K": 19, "600 K": 33, "900 K": 35}, "doping_at_that_power_factor_per_cm3": {"300 K": 1e+21, "600 K": 1e+21, "900 K": 1e+21}, "seebeck_coefficient_at_that_power_factor_microvolt_per_K": {"300 K": 136, "600 K": 209, "900 K": 252}, "gap_of_these_bands_eV": 6.15}, "ground_state": {"method": "r²SCAN", "program": "our DFT code", "energy_above_hull_meV_per_atom": 0, "magnetic_order_without_4f_moments": "none"}, "notes_on_the_results": {"notes": ["The bands are r²SCAN's, corrected by a fit to HSE06's own levels at 44 k-points. Near the edges the fit misses a point that is left out of it by about 7 meV, on average.", "The bands have a gap of 6.15 eV, against a gap of 4.92 eV in r²SCAN. The 4f electrons of Nd are held in the core. That leaves out their moments, which would scatter the carriers, and their levels, which may lie in the gap and trap them.", "Within 0.3 eV of their top, the valence bands have maxima at Γ (one valley), at Γ (one valley, 0.04 eV lower), at the zone-boundary point k = (0.5, 0, 0) (one valley, 0.16 eV lower), at a point near k = (0.31, 0, 0.5) (2 valleys, 0.18 eV lower) and further off at other points. Here k is in the reciprocal axes of the conventional cell. Valleys with a barrier of under 15 meV between them count as one.", "These bands leave out spin–orbit coupling, which our DFT code can't give with the PAW files that we made to hold 4f in the core. It would change the coefficient wherever it splits or moves a band's edge. In VASP's r²SCAN, the bands have a gap of 4.88 eV with it, and a gap of 4.91 eV without.", "The highest power factor is sought among the dopings of 10¹⁷ to 10²¹ per cm³ that give the coefficient the carriers' own sign, and leave the Fermi level within 0.5 eV of the gap. At 300, 600 and 900 K it is still rising at one of those limits."]}, "run_times": {"this_property": ["Our DFT code, r²SCAN single point with band energies, 5 runs (20 atoms, 36 k-points): from 9 s (bands at 5 k-points) to 20 s (bands at 36 k-points) on 4 vCPUs (Intel Xeon), summing to 77 s.", "Our DFT code, r²SCAN single point with band energies (20 atoms, 36 k-points, bands at 96 k-points): 23 s on 16 vCPUs (Intel Xeon).", "Gaussian-process model of a hybrid's correction to the bands, 3 runs: 2 to 3 s each on 4 vCPUs (AMD EPYC), summing to 7 s.", "Our DFT code, HSE06 single point with band energies, 2 runs (20 atoms, 24 k-points, light settings): 3.1 min (bands at 15 k-points) and 4.0 min (bands at 19 k-points) on 16 vCPUs (Intel Xeon).", "BoltzTraP2, band interpolation and Boltzmann transport (20 atoms, 23 bands, 154 irreducible k-points): 6 s on 4 vCPUs (AMD EPYC).", "BoltzTraP2, band interpolation and search for valleys (20 atoms, 23 bands, 154 irreducible k-points): 2 s on 4 vCPUs (AMD EPYC).", "Together these used 2.1 vCPU-hours."]}}